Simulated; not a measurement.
{"material": "amorphous B₅₂Si₄₈ oxide", "family": "silicate glasses and oxynitrides", "design": {"base": "B", "second": "Si", "second_percent": 48, "third": null, "third_percent": 0, "fourth": null, "fourth_percent": 0, "nitrogen": 0}, "nominal_atomic_percent": {"B": 18.98, "O": 63.5, "Si": 17.52}, "method": "One cell of this glass, which learned potentials quenched from the melt and DFT then relaxed. One cell's values scatter about the glass's. Springs kept the hot anions from pairing. So fast a quench leaves more disorder than a real glass has, and the composition may really crystallise or unmix. VASP then calculated the cells in r²SCAN+rVV10 at one k-point, without spin. A cell counts as relaxed if no force is over 0.15 eV/Å. A learned potential proposes how the ions follow a strain or a field, and directions in which it slides are pinned. That can leave one cell's modulus a fifth too high. The moduli are Voigt's averages, an upper bound. Neighbours are counted within 1.32 times the cation's usual distance to its three nearest anions, and their means are over the cations. The mean bond length averages each kind of bond's median. The formation energy is from the elements' crystals and molecules, whose runs had their own cutoff and k-meshes, with no correction. The electrons' responses are plain r²SCAN's. The spectrum is of independent electrons on a finer mesh, with the empty bands raised by HSE06's shift. Tauc's line is fitted where α is 30,000 to 200,000 per cm, and no gap is given where it ends well below the cells' lowest transitions. The index is at 633 nm, from ε∞ in a finite field, with that spectrum's dispersion.", "check_against_measurements": {"summary": "Against measurements on dense films and bulk glasses of oxides and oxynitrides, this method's mean error, and its root-mean-square error in a change, were: density 1% low and 5% (45 cases); Young's modulus 18% low and 21% (29 cases); index 1% high and 3% (34 cases); dielectric constant κ 3% low and 37% (76 cases); Tauc gap 13% low and 23% (31 cases, and 1 with no value). Over amorphous materials of all sorts, they were 1% high and 2% for 50 bond lengths, and 1% high and 13% for 53 coordination numbers. No formation energy or thermal conductivity was compared.", "properties": {"density": {"bar": "met", "least_change_taken_as_resolved": "12%"}, "Young's modulus": {"bar": "missed, with an error in a change of 21% (23% among films), against a bar of 11% and 64% for predicting no change", "least_change_taken_as_resolved": "26%"}, "refractive index": {"bar": "missed, with an error in a change of 4.1% among films, against a bar of 3.5% and 19% for predicting no change", "least_change_taken_as_resolved": "7%"}, "dielectric constant κ": {"bar": "missed, with an error in a change of 37% (45% among films), against a bar of 15% and 90% for predicting no change", "least_change_taken_as_resolved": "57%"}, "Tauc gap": {"bar": "missed, with an error in a change of 23%, against a bar of 9% and 39% for predicting no change", "least_change_taken_as_resolved": "26%"}, "mean bond length": {"bar": "missed, with an error in a change of 2.7% among films, against a bar of 2% and 22% for predicting no change", "least_change_taken_as_resolved": "4%"}, "mean coordination number": {"bar": "missed, with an error in a change of 13% (15% among films), against a bar of 10% and 69% for predicting no change", "least_change_taken_as_resolved": "17%"}}}, "atoms_in_the_cell": {"B": 20, "O": 66, "Si": 18}, "density_g_per_cm3": 2.074, "youngs_modulus_gpa": 41.185, "mean_coordination": 3.474, "mean_bond_length_angstrom": 1.503, "formation_energy_ev_per_atom": -2.778, "bulk_modulus_gpa": 21.834, "shear_modulus_gpa": 17.369, "failures": [], "structure_from_the_learned_potential": {"cubic_cell_side_angstrom": 11.271, "positions_angstrom": {"B": [[10.75, 1.911, 10.443], [8.039, 2.161, 1.215], [4.506, 7.729, 7.306], [10.635, 9.016, 8.854], [9.248, 4.36, 1.035], [0.245, 4.286, 3.508], [5.953, 2.12, 2.477], [2.457, 3.661, 4.279], [5.976, 7.93, 9.323], [9.585, 5.858, 2.806], [10.643, 3.763, 8.693], [6.866, 1.154, 8.757], [10.519, 6.127, 10.98], [1.031, 0.964, 1.026], [2.841, 6.399, 6.066], [8.151, 10.869, 1.225], [7.067, 4.309, 6.137], [1.122, 0.229, 7.988], [4.099, 9.293, 2.413], [9.332, 3.46, 6.641]], "O": [[2.114, 0.405, 0.43], [4.337, 9.637, 1.116], [5.885, 0.855, 2.964], [10.029, 7.202, 5.484], [2.219, 2.314, 4.154], [9.817, 1.045, 9.986], [8.506, 0.909, 1.471], [0.374, 8.962, 9.764], [9.474, 3.526, 8.001], [9.405, 7.201, 2.946], [8.726, 5.058, 2.092], [6.5, 4.156, 7.36], [10.268, 4.947, 0.332], [11.075, 3.04, 9.745], [5.094, 4.03, 9.497], [1.545, 0.761, 9.163], [10.711, 5.359, 3.389], [1.814, 6.817, 8.938], [6.26, 4.531, 5.054], [7.351, 10.147, 2.048], [1.739, 10.421, 7.441], [1.521, 4.575, 3.909], [3.704, 10.645, 10.013], [0.177, 0.755, 4.781], [3.628, 4.141, 4.784], [0.029, 0.808, 7.425], [5.986, 0.929, 7.743], [0.943, 0.755, 2.366], [7.126, 2.398, 9.271], [2.551, 4.287, 8.983], [2.976, 8.596, 2.761], [5.316, 2.153, 5.503], [11.122, 2.998, 3.263], [5.102, 8.486, 10.184], [8.4, 4.144, 5.925], [2.582, 8.347, 10.932], [7.122, 10.478, 4.661], [8.58, 6.609, 7.714], [7.225, 7.625, 9.778], [7.495, 0.07, 9.28], [9.565, 9.483, 4.227], [3.521, 2.071, 10.202], [2.589, 7.046, 4.907], [10.129, 2.614, 5.934], [6.743, 2.506, 1.43], [0.549, 8.231, 3.734], [3.889, 0.158, 6.346], [8.654, 10.278, 0.108], [0.087, 4.866, 8.308], [5.232, 3.114, 3.057], [2.395, 9.65, 5.069], [1.921, 5.571, 6.65], [9.167, 0.152, 5.998], [0.118, 1.704, 0.365], [8.902, 3.093, 0.707], [0.467, 6.715, 11.172], [3.843, 2.469, 7.648], [4.025, 6.596, 6.742], [9.62, 9.902, 8.984], [5.646, 7.587, 8.048], [9.599, 6.697, 10.141], [7.573, 5.013, 9.627], [10.646, 8.214, 7.756], [3.904, 8.944, 7.172], [5.036, 9.658, 3.35], [8.348, 8.948, 6.478]], "Si": [[10.259, 8.017, 4.084], [8.926, 10.983, 9.945], [6.352, 10.608, 3.245], [10.503, 1.047, 6.047], [3.004, 10.093, 6.489], [3.902, 9.273, 10.876], [6.612, 3.906, 8.949], [1.312, 7.706, 10.195], [2.117, 8.368, 4.119], [5.098, 3.489, 4.618], [4.759, 1.42, 6.818], [2.746, 0.652, 10.243], [9.373, 7.736, 6.861], [0.787, 1.705, 3.635], [8.534, 10.085, 5.333], [3.749, 3.228, 9.081], [8.232, 6.461, 9.299], [1.625, 5.372, 8.232]]}}, "structure_relaxed_by_dft": {"cubic_cell_side_angstrom": 11.248, "positions_angstrom": {"B": [[10.688, 1.805, 10.338], [8.017, 2.214, 1.154], [4.573, 7.53, 7.177], [10.484, 9.012, 8.752], [9.274, 4.384, 0.921], [0.282, 4.34, 3.531], [5.924, 2.178, 2.405], [2.493, 3.681, 4.295], [5.904, 7.863, 9.243], [9.625, 5.896, 2.707], [10.624, 3.835, 8.799], [6.818, 1.167, 8.815], [10.499, 6.2, 10.874], [0.968, 1.005, 1.055], [2.742, 6.377, 5.988], [8.156, 10.879, 1.258], [7.148, 4.094, 6.138], [1.296, 11.114, 8.08], [4.082, 9.287, 2.401], [9.369, 3.242, 6.865]], "O": [[2.129, 0.549, 0.508], [4.409, 9.499, 1.093], [5.828, 0.898, 2.85], [9.878, 7.18, 5.398], [2.201, 2.336, 4.254], [9.765, 0.98, 9.778], [8.451, 0.962, 1.467], [0.286, 9.037, 9.624], [9.407, 3.73, 8.136], [9.405, 7.237, 2.843], [8.785, 5.076, 1.997], [6.579, 4.179, 7.362], [10.271, 4.977, 0.186], [11.101, 2.949, 9.698], [5.072, 4.059, 9.434], [1.543, 0.634, 9.179], [10.77, 5.43, 3.288], [1.832, 6.928, 8.863], [6.387, 4.431, 5.04], [7.354, 10.158, 2.084], [2.172, 10.133, 7.72], [1.596, 4.598, 3.831], [3.821, 10.802, 10.122], [0.171, 0.73, 4.839], [3.672, 4.151, 4.811], [0.157, 0.085, 7.368], [6.027, 0.949, 7.725], [0.867, 0.893, 2.404], [7.094, 2.419, 9.305], [2.571, 4.373, 8.809], [2.911, 8.68, 2.757], [5.336, 2.138, 5.469], [11.048, 3.056, 3.496], [4.971, 8.524, 9.952], [8.411, 3.587, 5.953], [2.5, 8.547, 10.837], [7.052, 10.594, 4.662], [8.497, 6.596, 7.686], [7.151, 7.665, 9.758], [7.357, 0.08, 9.432], [9.453, 9.5, 4.206], [3.392, 2.209, 10.166], [2.577, 7.062, 4.834], [10.376, 2.387, 6.507], [6.724, 2.592, 1.369], [0.494, 8.302, 3.76], [3.966, 0.117, 6.297], [8.714, 10.277, 0.168], [0.077, 4.973, 8.497], [5.211, 3.157, 3.028], [2.337, 9.646, 5.141], [1.725, 5.659, 6.577], [9.13, 0.116, 6.06], [11.215, 1.522, 0.317], [8.902, 3.114, 0.618], [0.455, 6.818, 11.067], [3.856, 2.431, 7.618], [3.927, 6.437, 6.694], [9.378, 9.768, 8.949], [5.612, 7.299, 8.033], [9.539, 6.791, 10.097], [7.519, 5.062, 9.671], [10.54, 8.238, 7.63], [4.233, 8.808, 6.848], [4.993, 9.701, 3.346], [8.191, 8.907, 6.412]], "Si": [[10.174, 8.05, 4.039], [8.836, 10.912, 9.934], [6.305, 10.654, 3.225], [10.575, 0.816, 6.205], [3.189, 9.968, 6.473], [3.913, 9.332, 10.818], [6.611, 3.934, 8.954], [1.278, 7.833, 10.09], [2.067, 8.413, 4.12], [5.14, 3.49, 4.603], [4.794, 1.399, 6.787], [2.74, 0.74, 10.278], [9.245, 7.716, 6.788], [0.754, 1.742, 3.745], [8.432, 10.096, 5.33], [3.724, 3.284, 8.997], [8.169, 6.499, 9.283], [1.582, 5.474, 8.19]]}}, "run_times": ["melt and quench on the learned potential PET-MAD-S 1.6, 6 runs (96 to 104 atoms): 3,014 to 6,203 s each on 4 vCPUs (AMD EPYC, Intel Xeon).", "r²SCAN+rVV10 relaxation in VASP, 6 runs (96 to 104 atoms): 310 to 1,153 s each on 16 vCPUs (AMD EPYC, Intel Xeon).", "r²SCAN response to a field in VASP, 4 runs (96 to 104 atoms): 764 to 1,649 s each on 16 vCPUs (AMD EPYC, Intel Xeon).", "r²SCAN+rVV10 force constants in VASP, 4 runs (96 to 104 atoms): 373 to 848 s each on 16 vCPUs (AMD EPYC, Intel Xeon).", "r²SCAN+rVV10 elastic constants in VASP, 6 runs (96 to 104 atoms): 636 to 1,137 s each on 16 vCPUs (AMD EPYC, Intel Xeon).", "HSE06 levels in VASP, 4 runs (96 to 104 atoms): 110 to 167 s each on 16 vCPUs (AMD EPYC, Intel Xeon).", "r²SCAN optical spectrum in VASP, 4 runs (96 to 104 atoms): 297 to 465 s each on 16 vCPUs (AMD EPYC, Intel Xeon).", "r²SCAN response to a field in VASP (again, by damped steps, as the Born charges had missed their sum rule), 3 runs (96 to 104 atoms): 1,152 to 2,399 s each on 16 vCPUs (Intel Xeon)."]}